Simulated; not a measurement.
{"formula": "K2SnS3", "space_group": "P-1", "property": "electric field gradients and quadrupole couplings", "method": {"name": "r²SCAN+rVV10", "program": "dft", "known_error": "In our tests on 74 crystals, 83 quadrupole couplings of various elements lay typically 10% from the measured ones, and within 25% four times in five, though small ones can be far off."}, "notes": ["The gradients are for atoms at rest. Vzz is the tensor's principal value of largest size. A coupling is the size of eQVzz/h, for the isotope's tabulated quadrupole moment Q (Stone, IAEA, INDC(NDS)-0833, 2021). A site's number counts its element's sites in the structure's order.", "Spin–orbit coupling is left out, which can move the gradients at and beside Sn. In our tests it moved some heavy elements' by next to nothing, and Bi's in Bi₂Se₃ by over half.", "The remaining notes are on the crystal's structure and ground state.", "The gap in r²SCAN+rVV10 is typically 20 to 30% too narrow, by our tests."], "caution": "Some of these results are doubtful; see the notes after them.", "values": {"sites": {"K1": {"Vzz_1e21_V_per_m2": 0.89, "asymmetry": 0.43, "Vzz_axis": "at 64° to its shortest bond (to S)", "isotope": "39K", "quadrupole_coupling_size_MHz": 1.29, "highest_NQR_line_MHz": 0.667}, "K2": {"Vzz_1e21_V_per_m2": -1.24, "asymmetry": 0.73, "Vzz_axis": "at 61° to its shortest bond (to S)", "isotope": "39K", "quadrupole_coupling_size_MHz": 1.81, "highest_NQR_line_MHz": 0.983}, "Sn": {"Vzz_1e21_V_per_m2": -14.0, "asymmetry": 0.96}, "S1": {"Vzz_1e21_V_per_m2": 16.2, "asymmetry": 0.1, "isotope": "33S", "quadrupole_coupling_size_MHz": 27.1, "highest_NQR_line_MHz": 13.6}, "S2": {"Vzz_1e21_V_per_m2": -12.7, "asymmetry": 0.48, "isotope": "33S", "quadrupole_coupling_size_MHz": 21.3, "highest_NQR_line_MHz": 11.1}, "S3": {"Vzz_1e21_V_per_m2": 16.2, "asymmetry": 0.09, "isotope": "33S", "quadrupole_coupling_size_MHz": 27.2, "highest_NQR_line_MHz": 13.6}}}, "structure": {"cell": {"a": 6.647, "b": 7.378, "c": 8.154, "alpha": 75.6, "beta": 73.99, "gamma": 67.44}, "sites": [["K", "2i", 0.0909, 0.2087, 0.1239], ["K", "2i", 0.3611, 0.5329, 0.3073], ["Sn", "2i", 0.3501, 0.0658, 0.6941], ["S", "2i", 0.1471, 0.3993, 0.7179], ["S", "2i", 0.2751, 0.9433, 0.4671], ["S", "2i", 0.3667, 0.8156, 0.9368]], "relaxed_in": "r²SCAN+rVV10", "starting_structure": "a calculated one from the Materials Project"}, "ground_state": {"method": "r²SCAN+rVV10", "program": "dft", "energy_above_hull_meV_per_atom": 0, "magnetic_order": "none"}, "notes_on_the_results": {"notes": ["Where the asymmetry is near 1, Vzz's sign and axis say little."]}, "run_times": {"this_property": ["r²SCAN+rVV10 single point with electric field gradients (12 atoms, 120 k-points): 11 s on 16 vCPUs (AMD EPYC)."]}}